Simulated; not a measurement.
{"material": "amorphous SiO₂/largely crystalline HfO₂ with an oxide layer of 75% Y and 25% Mo", "family": "dipole layers between amorphous silica and largely crystalline hafnia", "design": {"dopant": "Y", "codopant": "Mo", "share": 25}, "added_cations_1e14_per_cm2": {"Mo": 1.81, "Y": 5.44}, "method": "Learned potentials made this structure. NEP89 quenched the two films, and PET-MAD relaxed them, and then, with every mass set to 25 u, melted the middle of the stack at 5000 K, held it at 3200 K for 4.5 ps, cooled it to 1400 K in 9 ps and then to 100 K, and relaxed it. r²SCAN at 500 eV (PAW, Γ point, dipole correction) then relaxed it for up to 12 steps, towards 0.12 eV/Å. Atoms tagged 0 stayed where the potentials put them, and those tagged 2 moved as one body. The undoped stacks' and crystalline oxides' values were calculated beforehand in the DFT code, with the same PAW files. A threshold shift is the vacuum step of a blank, which is the same stack with a layer of HfO₂, less this stack's.", "check_against_measurements": "This method missed its check: for six elements, differences between mean shifts were 0.32 V off, where 0.25 was allowed and predicting no change gives 0.44. That supports a large change's direction, and not its size. The other quantities are unchecked. No measured shift was compared for Mo. Measured with Y alone, in other stacks: −0.14 V for 0.1 nm of its oxide, and −0.22 V for 0.7 nm (Zheng et al., IEEE Transactions on Electron Devices, 2022).", "limits": "There is no silicon channel, gate metal or fixed charge, and the layer was put at the interface by hand. The potentials have no explicit long-range electrostatics. PET-MAD's energies favour large dipoles more than r²SCAN's do, so it probably exaggerates differences between layers. The slab's free faces can set its gap. The melt's height is fixed by an assumed volume for each oxide, which the added thickness mostly repeats.", "note": "This is one small glass. Its step scatters from glass to glass by 0.6 to 1.2 V, depending on the layer, so only the mean of many is a prediction. A state's shares are as the DFT code divides it among the atoms, and another division would give other shares.", "zero_of_the_shifts": "The blank only adds HfO₂ to HfO₂, which should shift nothing, yet its vacuum step lies 0.26 ± 0.05 V from that of the stack with no layer, for an unknown cause. So the zero of these shifts is unsure by about that much, and those from the blank were mostly more negative than the measured ones.", "threshold_shift_of_all_cells_V": {"mean": -0.419, "standard_error": 0.08, "cells": 128, "mean_from_the_stack_with_no_layer": -0.154}, "r2SCAN": {"vacuum_step_hafnia_less_silica_eV": -0.959, "slab_gap_eV": 2.521, "highest_filled_state_shares": {"Si": 0.02, "O": 0.95, "Hf": 0.0, "Y": 0.03, "Mo": 0.0}, "lowest_empty_state_shares": {"Si": 0.01, "O": 0.4, "Hf": 0.01, "Y": 0.01, "Mo": 0.57}, "threshold_shift_V": -0.459, "largest_force_left_eV_per_angstrom": 0.065, "dopants": {"Mo": {"effective_coordination_number": 4.03, "oxygen_bond_angstrom": 1.786, "share_of_its_oxygens_on_Si": 0.12, "share_of_its_oxygens_on_Hf": 0.38}, "Y": {"effective_coordination_number": 4.94, "oxygen_bond_angstrom": 2.244, "share_of_its_oxygens_on_Si": 0.59, "share_of_its_oxygens_on_Hf": 0.27}}, "Si_O_Si_bridges": 41, "oxygens_on_one_Si": 14, "O_O_bonds": 0}, "structure_from_the_learned_potentials": {"cell_angstrom": [10.5, 10.5, 30.0], "elements": "Si O O Si Si Si Si O O Si Si O Si O O O O O O Si O O Si O O O O Si O Si O Si O O O O O O Si O O O Si O Si O Si Si O Si O Si Si O O Si O O O O O O O Si O Si O O O O O O O O O Hf Hf Hf O O O Hf O Hf O Hf O Hf Hf Hf O O O Hf O O Hf Hf O O Hf Hf O O O Hf O O Hf O O Hf O O O O O Hf Hf O O Hf O O Hf O O Hf Hf O O O O O O O O O O O Hf O O O O O O Y O O Y O O O O Y Y O Y O Mo O O O Mo Y O", "tags": "00011000001101010111011001100101111101110100111110001101111001001010101012121222221222212211211211212121112211121121212211221222211121121121112211111111111111111111111", "positions_angstrom": [[0.76, 0.581, 6.137], [4.452, 4.374, 8.303], [8.65, 3.185, 7.026], [0.855, 0.009, 16.863], [1.657, 7.547, 14.347], [4.683, 7.5, 6.836], [5.706, 1.906, 6.229], [0.191, 9.733, 6.844], [2.17, 0.05, 5.484], [8.631, 1.666, 6.437], [6.402, 7.052, 10.856], [4.836, 6.892, 10.556], [9.533, 9.768, 7.986], [2.19, 4.017, 13.467], [4.379, 6.017, 6.223], [0.898, 3.504, 11.232], [1.183, 1.844, 7.062], [1.889, 9.714, 12.441], [9.891, 2.902, 14.989], [9.875, 3.623, 10.668], [5.341, 3.475, 5.965], [5.512, 9.918, 9.466], [6.417, 2.76, 13.535], [3.704, 10.429, 7.739], [3.813, 7.754, 8.192], [3.008, 1.866, 12.306], [2.64, 5.862, 9.472], [9.352, 4.511, 7.63], [2.787, 3.875, 6.326], [2.308, 3.407, 12.028], [4.206, 8.718, 5.846], [8.109, 5.21, 12.885], [9.89, 10.11, 9.564], [9.037, 4.42, 11.814], [10.014, 10.319, 19.259], [7.528, 0.409, 10.675], [7.197, 1.58, 5.686], [7.099, 6.184, 12.011], [3.207, 4.356, 9.404], [5.09, 0.172, 11.924], [8.646, 0.603, 7.679], [3.449, 3.955, 10.961], [1.56, 3.396, 7.273], [2.054, 3.38, 8.819], [3.482, 7.222, 9.675], [7.416, 1.55, 13.697], [1.59, 8.302, 11.73], [4.453, 1.661, 11.564], [6.716, 8.569, 11.456], [7.62, 7.162, 7.985], [9.89, 1.242, 5.444], [4.726, 0.668, 8.769], [6.227, 10.029, 10.918], [1.785, 3.363, 18.876], [8.622, 8.436, 7.982], [9.164, 0.505, 10.743], [7.22, 6.817, 9.5], [4.198, 1.615, 9.963], [1.82, 10.483, 18.221], [9.582, 4.357, 9.226], [0.354, 4.46, 6.994], [5.546, 2.696, 12.159], [4.675, 0.869, 5.51], [4.265, 4.461, 6.678], [9.424, 2.083, 10.532], [3.661, 10.243, 6.114], [2.579, 8.285, 10.426], [8.454, 5.859, 7.401], [1.319, 6.274, 15.329], [5.608, 1.663, 7.846], [0.181, 8.994, 17.025], [6.298, 7.531, 7.098], [9.956, 5.139, 20.766], [6.441, 1.583, 24.554], [5.239, 10.495, 14.857], [5.003, 1.582, 23.028], [5.96, 1.538, 19.23], [10.259, 5.077, 23.024], [6.116, 10.331, 22.741], [8.886, 5.076, 24.492], [3.59, 6.837, 22.549], [10.253, 1.582, 23.025], [7.205, 3.266, 18.736], [5.001, 8.583, 23.034], [3.588, 10.335, 22.546], [7.589, 10.33, 24.126], [8.848, 3.322, 22.541], [3.273, 6.845, 20.359], [7.591, 6.83, 24.126], [7.592, 3.327, 24.124], [2.789, 8.486, 14.969], [4.712, 5.065, 20.829], [3.63, 8.587, 24.506], [0.656, 5.095, 19.079], [9.799, 3.241, 18.974], [8.842, 6.832, 22.542], [3.415, 10.32, 20.442], [8.503, 10.34, 20.498], [1.189, 8.582, 24.553], [7.406, 1.62, 20.734], [2.339, 6.832, 24.131], [8.481, 3.332, 20.483], [6.124, 3.33, 22.733], [7.162, 10.396, 18.954], [9.982, 8.415, 20.876], [3.258, 3.37, 20.38], [0.875, 3.33, 22.733], [6.447, 5.078, 24.554], [0.639, 1.618, 19.254], [9.955, 1.665, 20.944], [7.423, 8.555, 20.624], [2.34, 3.33, 24.127], [5.441, 1.674, 17.133], [2.201, 8.708, 20.418], [0.868, 6.832, 22.74], [1.8, 6.798, 18.818], [0.866, 10.333, 22.74], [8.552, 6.835, 20.364], [2.336, 10.333, 24.13], [8.882, 8.582, 24.497], [7.142, 6.819, 18.79], [6.003, 8.588, 19.126], [3.632, 1.582, 24.502], [3.597, 3.328, 22.545], [5.937, 5.15, 19.149], [6.116, 6.833, 22.743], [1.195, 5.079, 24.553], [10.253, 8.582, 23.026], [5.008, 5.079, 23.029], [9.799, 6.963, 18.707], [3.108, 3.417, 16.404], [2.185, 5.101, 20.615], [8.838, 10.332, 22.539], [4.662, 6.849, 18.915], [2.23, 1.485, 20.529], [6.442, 8.581, 24.556], [8.86, 6.2, 13.915], [4.731, 1.618, 20.864], [1.189, 1.585, 24.555], [4.738, 8.579, 20.871], [0.614, 8.555, 19.116], [10.309, 4.892, 17.034], [3.635, 5.081, 24.498], [8.882, 1.577, 24.499], [7.879, 0.987, 16.233], [9.519, 0.006, 12.248], [7.394, 5.078, 20.61], [9.927, 6.991, 16.184], [0.125, 8.238, 14.37], [7.168, 4.179, 13.679], [3.003, 10.352, 14.073], [7.955, 9.36, 14.568], [0.063, 7.959, 11.366], [2.043, 7.127, 12.818], [4.68, 10.302, 18.939], [9.097, 8.218, 12.796], [8.926, 2.986, 16.975], [5.751, 4.704, 16.937], [9.425, 0.936, 14.275], [5.296, 2.914, 14.78], [4.84, 3.238, 16.53], [4.598, 3.384, 18.831], [1.263, 0.398, 15.342], [6.396, 8.988, 16.924], [6.764, 10.163, 15.662], [1.211, 4.086, 15.331], [10.452, 1.36, 17.246]]}, "structure_after_r2SCAN": {"cell_angstrom": [10.5, 10.5, 30.0], "elements": "Si O O Si Si Si Si O O Si Si O Si O O O O O O Si O O Si O O O O Si O Si O Si O O O O O O Si O O O Si O Si O Si Si O Si O Si Si O O Si O O O O O O O Si O Si O O O O O O O O O Hf Hf Hf O O O Hf O Hf O Hf O Hf Hf Hf O O O Hf O O Hf Hf O O Hf Hf O O O Hf O O Hf O O Hf O O O O O Hf Hf O O Hf O O Hf O O Hf Hf O O O O O O O O O O O Hf O O O O O O Y O O Y O O O O Y Y O Y O Mo O O O Mo Y O", "tags": "00011000001101010111011001100101111101110100111110001101111001001010101012121222221222212211211211212121112211121121212211221222211121121121112211111111111111111111111", "positions_angstrom": [[0.76, 0.581, 6.137], [4.452, 4.374, 8.303], [8.65, 3.185, 7.026], [0.671, 0.011, 16.73], [1.586, 7.532, 14.263], [4.683, 7.5, 6.836], [5.706, 1.906, 6.229], [0.191, 9.733, 6.844], [2.17, 0.05, 5.484], [8.631, 1.666, 6.437], [6.368, 7.057, 10.844], [4.802, 6.887, 10.564], [9.533, 9.768, 7.986], [2.148, 4.05, 13.426], [4.379, 6.017, 6.223], [0.892, 3.516, 11.201], [1.183, 1.844, 7.062], [1.826, 9.72, 12.361], [9.73, 2.884, 14.806], [9.867, 3.624, 10.66], [5.341, 3.475, 5.965], [5.51, 9.914, 9.443], [6.359, 2.739, 13.449], [3.704, 10.429, 7.739], [3.813, 7.754, 8.192], [2.993, 1.888, 12.277], [2.616, 5.864, 9.449], [9.352, 4.511, 7.63], [2.787, 3.875, 6.326], [2.3, 3.429, 12.0], [4.206, 8.718, 5.846], [8.074, 5.186, 12.864], [9.902, 10.121, 9.552], [9.022, 4.423, 11.798], [9.67, 10.32, 19.023], [7.52, 0.413, 10.62], [7.197, 1.58, 5.686], [7.099, 6.2, 11.992], [3.201, 4.366, 9.391], [5.074, 0.189, 11.874], [8.646, 0.603, 7.679], [3.448, 3.976, 10.946], [1.56, 3.396, 7.273], [2.054, 3.38, 8.819], [3.459, 7.221, 9.661], [7.342, 1.513, 13.603], [1.534, 8.304, 11.655], [4.427, 1.671, 11.518], [6.69, 8.576, 11.429], [7.62, 7.162, 7.985], [9.89, 1.242, 5.444], [4.726, 0.668, 8.769], [6.219, 10.044, 10.892], [1.45, 3.362, 18.627], [8.622, 8.436, 7.982], [9.152, 0.507, 10.718], [7.195, 6.821, 9.494], [4.141, 1.611, 9.928], [1.57, 10.51, 18.126], [9.582, 4.357, 9.226], [0.354, 4.46, 6.994], [5.545, 2.713, 12.037], [4.675, 0.869, 5.51], [4.265, 4.461, 6.678], [9.42, 2.082, 10.534], [3.661, 10.243, 6.114], [2.542, 8.296, 10.37], [8.454, 5.859, 7.401], [1.206, 6.265, 15.228], [5.608, 1.663, 7.846], [-0.028, 9.014, 16.847], [6.298, 7.531, 7.098], [9.553, 5.133, 20.536], [6.007, 1.58, 24.308], [5.145, 10.446, 14.646], [4.569, 1.578, 22.782], [5.603, 1.514, 19.003], [9.825, 5.074, 22.778], [5.681, 10.327, 22.495], [8.452, 5.073, 24.246], [3.156, 6.834, 22.303], [9.819, 1.578, 22.779], [6.87, 3.256, 18.473], [4.567, 8.58, 22.788], [3.154, 10.332, 22.3], [7.154, 10.327, 23.88], [8.414, 3.318, 22.295], [2.897, 6.842, 20.122], [7.157, 6.826, 23.88], [7.158, 3.323, 23.878], [2.708, 8.48, 14.887], [4.309, 5.044, 20.56], [3.196, 8.584, 24.26], [0.301, 5.088, 18.884], [9.46, 3.247, 18.743], [8.407, 6.828, 22.295], [3.004, 10.322, 20.164], [8.133, 10.329, 20.248], [0.755, 8.579, 24.307], [7.016, 1.62, 20.5], [1.904, 6.828, 23.884], [8.091, 3.328, 20.229], [5.69, 3.327, 22.487], [6.811, 10.382, 18.725], [9.558, 8.421, 20.638], [2.898, 3.358, 20.132], [0.441, 3.326, 22.487], [6.013, 5.074, 24.308], [0.281, 1.63, 19.064], [9.542, 1.663, 20.697], [7.024, 8.54, 20.386], [1.906, 3.326, 23.881], [5.212, 1.591, 16.909], [1.801, 8.69, 20.225], [0.434, 6.828, 22.494], [1.437, 6.794, 18.598], [0.432, 10.329, 22.494], [8.149, 6.819, 20.122], [1.902, 10.329, 23.884], [8.448, 8.578, 24.25], [6.771, 6.8, 18.55], [5.626, 8.576, 18.896], [3.197, 1.579, 24.256], [3.163, 3.325, 22.299], [5.558, 5.153, 18.883], [5.682, 6.829, 22.496], [0.761, 5.076, 24.307], [9.818, 8.579, 22.78], [4.574, 5.076, 22.783], [9.438, 6.947, 18.477], [2.854, 3.163, 16.128], [1.795, 5.087, 20.389], [8.404, 10.329, 22.293], [4.286, 6.847, 18.677], [1.833, 1.509, 20.353], [6.008, 8.577, 24.31], [8.81, 6.172, 13.907], [4.326, 1.608, 20.612], [0.755, 1.582, 24.309], [4.324, 8.576, 20.622], [0.237, 8.533, 18.935], [10.043, 4.886, 16.815], [3.201, 5.077, 24.252], [8.448, 1.573, 24.253], [7.697, 0.947, 16.116], [9.47, -0.041, 12.208], [6.992, 5.062, 20.363], [9.748, 6.975, 15.972], [0.058, 8.229, 14.227], [7.121, 4.154, 13.636], [2.909, 10.359, 14.01], [7.862, 9.287, 14.474], [0.014, 7.937, 11.276], [1.994, 7.127, 12.733], [4.329, 10.289, 18.704], [9.025, 8.194, 12.682], [8.654, 3.005, 16.735], [5.347, 4.731, 16.732], [9.347, 0.867, 14.229], [5.195, 2.882, 14.63], [4.582, 3.167, 16.356], [4.258, 3.319, 18.563], [1.142, 0.381, 15.227], [6.16, 8.932, 16.724], [6.628, 10.111, 15.512], [1.021, 4.074, 15.209], [10.224, 1.349, 17.028]]}, "run_times": ["melt and quench of 2 cells with the learned potential PET-MAD, 64 runs (167 atoms): 3,238 to 5,527 s each on 4 vCPUs (AMD EPYC, Intel Xeon).", "r²SCAN relaxation, 128 runs (167 atoms): 131 to 953 s each on 16 vCPUs (AMD EPYC, Intel Xeon).", "HSE06 single point, 4 runs (167 atoms): 482 to 805 s each on 16 vCPUs (AMD EPYC, Intel Xeon)."]}